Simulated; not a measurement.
{"formula": "Hf3O3N2", "space_group": "Cm", "property": "second-order optical susceptibility", "method": {"name": "r²SCAN perturbation theory to third order, for the electrons at low frequency with the ions held", "program": "The DFT code, with our own scripts for the figures over directions", "known_error": "In our tests on 17 crystals with gaps over 1.5 eV in r²SCAN, a main entry was typically 15% from the one measured with infrared light and at worst 3 times it, in NaNO₂, and small entries were far rougher."}, "notes": ["The response has local fields but no excitons, and keeps r²SCAN's own gap, which is about 3.7 eV on its k-mesh, though a mesh can miss the band edges.", "d is half of χ⁽²⁾, in Voigt's notation with x, y and z along a, b and c. Symmetry, and Kleinman's at low frequency, gives the entries that aren't listed, and all change sign in the inverted crystal.", "A powder's d is Kurtz and Perry's root mean square over orientations, which ignores phase matching. The largest d is a size, without its sign.", "Miller's ratio is the powder's d over the cube of the mean linear susceptibility.", "The values leave out spin–orbit coupling.", "The remaining notes are on the crystal's structure and ground state.", "The gap in r²SCAN is typically 20 to 30% too narrow, by our tests."], "caution": "The crystal's structure or ground state is in some doubt; see the notes after the results.", "structure": {"cell": {"a": 10.568, "b": 3.988, "c": 10.609, "beta": 90.64}, "sites": [["Hf", "2a", 0, 0, 0], ["Hf", "2a", 0.0063, 0, 0.3844], ["Hf", "2a", 0.055, 0, 0.6908], ["Hf", "2a", 0.6798, 0, 0.1912], ["Hf", "2a", 0.7188, 0, 0.4992], ["Hf", "2a", 0.7263, 0, 0.8844], ["O", "2a", 0.1095, 0, 0.1823], ["O", "2a", 0.5532, 0, 0.0202], ["O", "2a", 0.6149, 0, 0.6883], ["O", "2a", 0.8179, 0, 0.3276], ["O", "2a", 0.9054, 0, 0.8198], ["O", "2a", 0.9073, 0, 0.5551], ["N", "2a", 0.1588, 0, 0.8652], ["N", "2a", 0.1623, 0, 0.5205], ["N", "2a", 0.5637, 0, 0.3606], ["N", "2a", 0.8168, 0, 0.0552]], "relaxed_in": "r²SCAN", "starting_structure": "a calculated one from the Alexandria database"}, "values": {"powder_d_pm_per_V": 3.41, "largest_d_with_pump_and_harmonic_polarised_alike_pm_per_V": 5.88, "light_polarised_for_that_d": "at θ = 30° from z and φ = 0° from x", "d_pm_per_V": {"d13": 4.08, "d11": -2.6, "d12": -2.54, "d32": -2.35, "d33": 1.96, "d31": 0.53}, "refractive_indices_for_light_polarised": {"at θ = 55° from z and φ = 0° from x": 2.2, "at θ = 35° from z and φ = 180° from x": 2.261, "along b": 2.262}, "miller_ratio_pm_per_V": 0.052}, "ground_state": {"method": "r²SCAN", "program": "dft", "energy_above_hull_meV_per_atom": 58, "magnetic_order": "none"}, "notes_on_the_results": {"notes": ["The remaining notes are on the crystal's structure and ground state.", "The crystal lies 58 meV per atom above another structure of this formula, one from our own calculations in space group Cmc2_1."]}, "run_times": {"this_property": ["r²SCAN DFPT Raman tensors and χ⁽²⁾ with their ground state (16 atoms, 32 k-points, 147-point k-mesh for the density and further k-points of its own for the field's response): 3.4 min on 16 vCPUs (Intel Xeon)."]}}